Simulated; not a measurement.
{"what": "The passage of one Re atom through monolayer 1H-WSe₂ with O in place of one Se of the upper face.", "series": ["Metals through monolayer 1H-WSe₂ with O in place of one Se of the upper face (the metal changes)", "Re through openings in monolayer 1H-WSe₂ (the opening changes)", "Re through sheets with O in place of one chalcogen of the upper face (the sheet changes)"], "method": "Plane-wave PAW DFT in our DFT code, with a smooth cutoff about 540 eV, Gaussian smearing of 0.01 eV, a dipole correction and a search for lower electronic states at each minimum and top. Structures, and every value that names no other method, are from r²SCAN+rVV10 on Γ alone, at its own lattice constant. The values of HSE06+rVV10, rev-vdW-DF2, RPBE are single points at those structures, and not their own minima or saddles. HSE06's rVV10 has our DFT code's own fitted damping. RPBE has no dispersion. Each value under energies includes the change that r²SCAN+rVV10 gave on a Γ-centred 3×3 k-mesh. The periodic cell is neutral, with one guest, and the sheet free-standing, with no substrate, metal film or field. Energies are static, with no zero-point or thermal terms, and with collinear spin and no spin–orbit coupling.", "search": "The learned potential PET-MAD-S 1.6 proposed the structures: it dropped the atom on up to ten spots of each face (or of one, where they're alike) and put it at 16 random places in the sheet, all within 2.5 Å of the defect's middle, and relaxed 14 ways through, of which 3 had their minima relaxed in DFT. The minima and tops given here were then relaxed in r²SCAN+rVV10, with every atom free and the cell fixed, the tops by a climbing elastic band. The atom was also dropped into the widest channel in r²SCAN+rVV10 itself. The path is the lowest over all those hops, which may be joined through copies by symmetry. Hops that looked far lower than the highest weren't climbed. No path was tried on which the atom stays behind in place of one of the sheet's, so a lower route may exist. The landings and the path were chosen on the coarser k-mesh. In choosing the deepest minimum, one more within 0.15 eV of the lowest was also compared on the finer one.", "lab_check": "The barriers are unchecked, as we found no measured one for a metal's passage through a known opening. Against related measurements, mostly on supported sheets or bulk crystals, r²SCAN+rVV10 missed two of our marks. Taking a top under the free atom's energy plus 0.3 eV as passable, it gave 4 of 5 reported outcomes (3 of them inferred with DFT's help), but not the only one that was blocked, Au at bilayer silica. For K on graphene it gave a binding 46% (0.46 eV) stronger, and a height just over 7% lower, than those on graphite, against marks of 25% and 7%. It met our marks on 6 bond lengths in graphene's holes (1.2% off on average; 4 are EXAFS fits of N-doped carbon powders) and on adatoms' sites and magnetism (5 of 6 right, but not Co's site).", "known_errors": "The search can miss a lower path or minimum. A second one, with other random starts and twice the effort, moved 5 of 58 random cases' barriers by over 0.1 eV: one down by 0.4 eV (53%), and four up by 8 to 14%. Another learned potential led DFT to a barrier over 0.1 eV lower in 2 of 27 (by 4 to 5%), and to such a deeper minimum in 1 of 28 (by 7% of its binding). Cells about twice as large moved 10 barriers by 0.05 eV on average (1.5% of their mean, but 45% of the smallest), and their binding energies by up to 7%, though the cases that depend most on the k-mesh weren't among them. In 4 cases VASP, on the same structures, differed by up to 0.02 eV in the barrier (at most 8%) and up to 0.13 eV in the binding energy (29% of that one).", "definitions": "A minimum counts if the guest has pulled none of the sheet's atoms from its place and lies within 3.3 Å of the defect's axis, or else only where no other was found. A landing is the lowest such one that an atom dropped from that side relaxed into, which can lie within the sheet, or at which the proposed paths stopped at over 2.2 Å from the middle on that side, if the way from there has the same top. A barrier is the path's top over that landing, so it leaves out the energy to get away again afterwards. The binding energy is the free atom's and the empty sheet's, less that of the deepest minimum that counts, which needn't lie on the path. A height is over the sheet's middle plane, as that lies about the atom. The solid metal is hcp Re.", "empty_sheet": {"cell": "W27Se53O1", "unstrained_lattice_constant_A": 3.299, "faces_are_alike": false, "widest_straight_channel_radius_to_the_nuclei_A": 1.84, "cell_moment_muB": {"r²SCAN+rVV10": 0.0, "HSE06+rVV10": 0.0, "rev-vdW-DF2": 0.0, "RPBE": 0.0}, "highest_filled_and_lowest_empty_level_from_the_upper_vacuum_eV": {"r²SCAN+rVV10": [-5.39, -3.72], "HSE06+rVV10": [-5.61, -3.57]}, "about": "This is the lowest form that was found from starts near the plain cut. One whose atoms have hopped to other sites could be lower.", "largest_move_as_the_opening_relaxed_A": 0.24}, "free_atom_moment_muB": {"r²SCAN+rVV10": 5.0, "HSE06+rVV10": 5.0, "rev-vdW-DF2": 5.0, "RPBE": 5.0}, "outcome": "A trap lies on the path, out of which the atom has to climb about 1.4 eV in r²SCAN+rVV10, more than the barrier from above. A negative barrier means that those single points put the top's structure under the landing's, so that they show no barrier at that structure.", "energies": {"barrier_from_above_eV": {"r²SCAN+rVV10": 0.11, "HSE06+rVV10": -0.16, "rev-vdW-DF2": 0.25, "RPBE": 0.38}, "barrier_from_below_eV": {"r²SCAN+rVV10": 1.35, "rev-vdW-DF2": 1.39, "RPBE": 1.57}, "binding_energy_eV": {"r²SCAN+rVV10": 2.64, "HSE06+rVV10": 2.38, "rev-vdW-DF2": 2.91, "RPBE": 1.73}, "top_over_the_free_atom_eV": {"r²SCAN+rVV10": -1.27, "HSE06+rVV10": -1.22, "rev-vdW-DF2": -1.41, "RPBE": -0.09}, "top_over_the_deepest_minimum_eV": {"r²SCAN+rVV10": 1.37, "HSE06+rVV10": 1.17, "rev-vdW-DF2": 1.5, "RPBE": 1.64}, "deepest_minimum_over_the_solid_metal_eV": {"r²SCAN+rVV10": 5.32}, "top_over_the_solid_metal_eV": {"r²SCAN+rVV10": 6.69}}, "landing_from_above": {"height_A": 1.65, "nearest_neighbours_A": {"O": [2.15], "W": [2.33, 2.86, 2.96], "Se": [2.36, 2.5, 2.73]}, "guest_hirshfeld_moment_muB": 0.66, "guest_bader_charge_e": 0.46, "sheet_bonds_opened": ["Se–W from 2.55 to 3.88 Å"], "largest_move_of_a_sheet_atom_A": 0.87, "cell_moment_muB": {"r²SCAN+rVV10": 1.0, "HSE06+rVV10": 1.0, "rev-vdW-DF2": 1.0, "RPBE": 1.0}, "highest_filled_and_lowest_empty_level_from_the_upper_vacuum_eV": {"r²SCAN+rVV10": [-4.64, -4.05], "HSE06+rVV10": [-4.85, -3.92]}}, "landing_from_below": {"height_A": -1.49, "nearest_neighbours_A": {"W": [2.23], "Se": [2.35, 2.35, 2.41]}, "guest_hirshfeld_moment_muB": 0.42, "guest_bader_charge_e": 0.44, "sheet_bonds_opened": ["Se–W from 2.54 to 3.47 Å", "Se–W from 2.53 to 3.80 Å", "Se–W from 2.53 to 3.79 Å"], "largest_move_of_a_sheet_atom_A": 1.03, "cell_moment_muB": {"r²SCAN+rVV10": 1.0, "HSE06+rVV10": 1.0, "rev-vdW-DF2": 1.0, "RPBE": 1.0}, "highest_filled_and_lowest_empty_level_from_the_upper_vacuum_eV": {"r²SCAN+rVV10": [-4.38, -3.74], "HSE06+rVV10": [-4.74, -3.57]}}, "deepest_minimum": {"height_A": 1.31, "nearest_neighbours_A": {"O": [1.98], "W": [2.27, 2.74, 2.86], "Se": [2.43, 2.66, 2.76]}, "guest_hirshfeld_moment_muB": 0.17, "guest_bader_charge_e": 0.48, "sheet_bonds_opened": ["O–W from 2.06 to 3.19 Å", "Se–W from 2.55 to 3.58 Å"], "largest_move_of_a_sheet_atom_A": 0.72, "cell_moment_muB": {"r²SCAN+rVV10": 1.0, "HSE06+rVV10": 1.0, "rev-vdW-DF2": 1.0, "RPBE": 1.0}, "highest_filled_and_lowest_empty_level_from_the_upper_vacuum_eV": {"r²SCAN+rVV10": [-4.76, -4.42], "HSE06+rVV10": [-5.01, -4.28]}}, "top_of_the_path": {"height_A": -0.13, "nearest_neighbours_A": {"O": [2.23], "W": [2.44, 2.5, 2.55], "Se": [2.45, 2.52, 2.55, 2.64, 2.75]}, "guest_hirshfeld_moment_muB": 0.4, "guest_bader_charge_e": 0.55, "sheet_bonds_opened": ["Se–W from 2.54 to 3.14 Å", "Se–W from 2.55 to 3.29 Å", "Se–W from 2.53 to 3.94 Å"], "sheet_bonds_made": ["Se–W from 4.05 to 2.72 Å"], "largest_move_of_a_sheet_atom_A": 1.27, "cell_moment_muB": {"r²SCAN+rVV10": 1.0, "HSE06+rVV10": 1.0, "rev-vdW-DF2": 1.0, "RPBE": 1.0}, "highest_filled_and_lowest_empty_level_from_the_upper_vacuum_eV": {"r²SCAN+rVV10": [-4.46, -4.06], "HSE06+rVV10": [-4.73, -3.93]}, "energy_of_bending_the_sheet_alone_eV": 6.4}, "lower_minimum_with_an_atom_of_the_sheet_out_of_its_place": {"under_the_deepest_that_counts_eV": 0.38, "height_A": 0.23, "from_the_axis_A": 1.8, "nearest_neighbours_A": {"O": [2.07], "Se": [2.46, 2.48, 2.56, 2.61], "W": [2.53, 2.93, 3.02, 3.23, 3.25]}, "sheet_bonds_opened": ["Se–W from 2.53 to 4.34 Å", "Se–W from 2.55 to 3.09 Å", "O–W from 2.06 to 3.73 Å", "Se–W from 2.55 to 4.74 Å", "Se–W from 2.53 to 3.43 Å", "Se–W from 2.53 to 4.00 Å"], "sheet_bonds_made": ["Se–W from 4.08 to 2.70 Å"]}, "path": {"about": "From above to below, in r²SCAN+rVV10, without the finer mesh. Energies count from the landing from above, and the images' include the smearing's entropy.", "steps": [{"minimum_eV": 0.0, "height_A": 1.65, "nearest_neighbours_A": {"O": [2.15], "W": [2.33, 2.86, 2.96], "Se": [2.36, 2.5, 2.73]}}, {"hop": "climbed", "top_eV": 0.08, "images_height_A": [1.65, 1.65, 1.64, 1.62, 1.61], "images_eV": [0.0, 0.01, 0.08, -0.02, -0.05], "images_cell_moment_muB": [1.0, 1.0, 3.0, 3.0, 3.0]}, {"minimum_eV": -0.05, "height_A": 1.61, "nearest_neighbours_A": {"O": [2.12], "Se": [2.34, 2.46], "W": [2.43, 2.77, 2.85]}}, {"hop": "climbed", "top_eV": 0.05, "images_height_A": [1.61, 1.45, 1.33, 1.32, 1.31], "images_eV": [-0.05, 0.05, -0.55, -1.16, -1.28], "images_cell_moment_muB": [3.0, 1.0, 1.0, 1.0, 1.0]}, {"minimum_eV": -1.28, "height_A": 1.31, "nearest_neighbours_A": {"O": [1.98], "W": [2.27, 2.74, 2.86], "Se": [2.43, 2.66, 2.76]}}, {"hop": "climbed", "top_eV": -0.07, "images_height_A": [1.31, 1.16, 0.84, 0.9, 0.86, 0.45, -0.03], "images_eV": [-1.28, -0.71, -0.32, -0.27, -0.3, -0.07, -0.4], "images_cell_moment_muB": [1.0, 1.0, 1.0, 1.0, 1.0, 1.0, 1.0]}, {"minimum_eV": -0.4, "height_A": -0.03, "nearest_neighbours_A": {"O": [2.22], "Se": [2.44, 2.48, 2.61, 2.78, 2.82], "W": [2.45, 2.52, 2.57]}}, {"hop": "climbed", "top_eV": 0.09, "images_height_A": [-0.03, -0.13, -0.53, -0.85, -1.1, -1.43], "images_eV": [-0.4, 0.09, -0.31, -0.48, -0.27, -0.67], "images_cell_moment_muB": [1.0, 1.0, 1.0, 1.0, 1.0, 1.0], "its_dips_relaxed": [{"minimum_eV": -0.56, "height_A": -0.92, "nearest_neighbours_A": {"Se": [2.42, 2.44, 2.64, 2.66, 2.72], "W": [2.44, 2.73, 2.74]}}]}, {"minimum_eV": -0.67, "height_A": -1.43, "nearest_neighbours_A": {"W": [2.27, 2.85, 2.87], "Se": [2.37, 2.4, 2.62, 2.67]}}, {"hop": "climbed", "top_eV": -0.4, "images_height_A": [-1.43, -1.38, -1.51, -1.56, -1.49], "images_eV": [-0.67, -0.4, -0.85, -1.13, -1.24], "images_cell_moment_muB": [1.0, 1.0, 1.0, 1.0, 1.0]}, {"minimum_eV": -1.24, "height_A": -1.49, "nearest_neighbours_A": {"W": [2.23], "Se": [2.35, 2.35, 2.41]}}], "crosses_this_far_from_the_axis_A": 1.7, "higher_paths_tops_eV": [1.15]}, "structures": {"about": "Cartesian positions in Å, from r²SCAN+rVV10, of the guest and of 24 of the sheet's atoms about its way.", "cell": [[14.846, 8.572, 0.0], [-14.846, 8.572, 0.0], [0.0, 0.0, 17.0]], "empty": ["W 3.28 -1.89 -0.03", "W 1.55 0.89 -0.09", "Se 3.20 0.01 1.63", "Se 3.30 0.01 -1.69", "W -1.55 0.89 -0.09", "O 0.00 0.00 0.94", "Se 0.00 0.00 -1.90", "Se -1.61 2.77 1.63", "Se -1.66 2.85 -1.69", "W 0.00 3.79 -0.03", "Se 1.61 2.77 1.63", "Se 1.66 2.85 -1.69", "W -1.63 -4.74 0.01", "W -3.28 -1.89 -0.03", "Se -1.59 -2.78 1.63", "Se -1.64 -2.86 -1.69", "W 1.63 -4.74 0.01", "W 0.00 -1.79 -0.09", "Se 1.59 -2.78 1.63", "Se 1.64 -2.86 -1.69", "Se -4.91 -2.84 1.67", "W -4.93 0.96 0.00", "Se -3.20 0.01 1.63", "Se -3.30 0.01 -1.69"], "landing_from_above": ["Re -0.95 -1.29 1.61", "W 3.22 -1.87 -0.11", "W 1.72 1.09 -0.28", "Se 3.21 0.07 1.51", "Se 3.38 0.02 -1.83", "W -1.43 1.05 -0.14", "O 0.21 0.34 0.83", "Se 0.07 0.30 -2.11", "Se -1.54 2.86 1.60", "Se -1.69 2.92 -1.78", "W 0.03 3.85 -0.13", "Se 1.67 2.87 1.51", "Se 1.73 3.03 -1.85", "W -1.71 -4.92 0.14", "W -3.37 -2.09 0.32", "Se -2.02 -3.32 2.16", "Se -1.63 -2.88 -1.41", "W 1.57 -4.76 0.05", "W 0.24 -1.45 -0.39", "Se 1.40 -2.68 1.61", "Se 1.65 -2.96 -1.81", "Se -5.10 -2.97 1.86", "W -4.86 0.91 0.09", "Se -3.07 0.01 1.81", "Se -3.21 -0.16 -1.48"], "landing_from_below": ["Re 0.00 -2.06 -1.26", "W 3.31 -1.92 -0.01", "W 1.60 1.02 -0.12", "Se 3.19 0.02 1.62", "Se 3.31 0.01 -1.67", "W -1.60 1.02 -0.12", "O 0.00 0.33 0.98", "Se 0.00 0.22 -2.04", "Se -1.62 2.84 1.62", "Se -1.69 2.92 -1.74", "W 0.00 3.82 -0.07", "Se 1.62 2.84 1.62", "Se 1.69 2.92 -1.74", "W -1.70 -4.79 -0.08", "W -3.31 -1.92 -0.01", "Se -1.80 -2.99 1.80", "Se -2.03 -3.03 -1.94", "W 1.70 -4.79 -0.08", "W 0.00 -1.59 0.92", "Se 1.80 -2.99 1.80", "Se 2.03 -3.03 -1.94", "Se -4.96 -2.85 1.67", "W -4.93 0.95 0.02", "Se -3.19 0.02 1.62", "Se -3.31 0.01 -1.67"], "deepest_minimum": ["Re -0.83 -1.22 1.27", "W 3.26 -1.89 -0.14", "W 1.61 1.01 -0.08", "Se 3.21 -0.01 1.57", "Se 3.29 0.06 -1.74", "W -1.48 1.16 0.07", "O 0.07 0.55 1.23", "Se 0.01 0.09 -1.84", "Se -1.60 2.98 1.75", "Se -1.66 2.91 -1.71", "W 0.00 3.85 -0.03", "Se 1.66 2.88 1.62", "Se 1.67 2.92 -1.71", "W -1.70 -4.82 0.02", "W -3.34 -2.07 0.22", "Se -1.97 -3.21 2.06", "Se -1.82 -2.97 -1.73", "W 1.63 -4.73 -0.12", "W 0.16 -2.08 -0.58", "Se 1.48 -2.72 1.48", "Se 1.93 -3.02 -2.06", "Se -5.07 -2.93 1.80", "W -4.88 0.93 0.11", "Se -3.13 0.00 1.79", "Se -3.18 -0.07 -1.45"], "top_of_the_path": ["Re -1.30 -1.13 -0.17", "W 3.56 -2.11 0.12", "W 1.56 1.14 -0.13", "Se 3.10 -0.05 1.66", "Se 3.29 -0.11 -1.60", "W -1.59 1.35 -0.23", "O -0.04 0.34 0.95", "Se -0.05 0.20 -1.92", "Se -1.61 2.98 1.61", "Se -1.69 3.12 -1.91", "W -0.01 3.90 -0.13", "Se 1.58 2.91 1.61", "Se 1.67 2.96 -1.84", "W -1.70 -4.86 0.02", "W -3.62 -2.17 -0.08", "Se -1.73 -2.90 1.62", "Se -1.80 -2.97 -1.70", "W 1.68 -4.79 0.16", "W 1.01 -1.41 0.57", "Se 1.92 -3.07 2.08", "Se 1.64 -2.80 -1.36", "Se -5.11 -2.95 1.72", "W -4.92 0.93 -0.08", "Se -3.10 -0.07 1.46", "Se -3.30 -0.06 -1.73"]}, "run_times": ["relaxation with r²SCAN+rVV10 in our DFT code (3 atoms): 8 s on 8 vCPUs (AMD EPYC).", "starting structures, relaxed by the learned potential PET-MAD-S 1.6 (81 atoms): 41 s on 4 vCPUs (AMD EPYC).", "r²SCAN+rVV10 relaxations in our DFT code, with searches for lower electronic states, 24 runs (81 to 82 atoms): 166 to 2,854 s each on 16 vCPUs (AMD EPYC, AMD EPYC 9755, Intel Xeon, Intel Xeon 6975P-C).", "a search for resting places and paths, by the learned potential PET-MAD-S 1.6 (82 atoms): 3,258 s on 8 vCPUs (AMD EPYC).", "r²SCAN+rVV10 climbing elastic band in our DFT code, with a search for lower electronic states at its top, 12 runs (82 atoms): 1,356 to 9,531 s each on 16 vCPUs (AMD EPYC, Intel Xeon).", "single points in our DFT code, with searches for lower electronic states, by r²SCAN+rVV10, rev-vdW-DF2, RPBE, 7 runs (1 to 82 atoms): 138 to 3,214 s each on 16 vCPUs (AMD EPYC, AMD EPYC 9755, Intel Xeon).", "HSE06+rVV10 single point in our DFT code, started from r²SCAN+rVV10's, with searches for lower electronic states, 5 runs (1 to 82 atoms): 16 to 75 s each on one H100.", "single points in our DFT code, with searches for lower electronic states, by r²SCAN+rVV10 (81 atoms): 447 s on 16 vCPUs (Intel Xeon).", "HSE06+rVV10 single point in our DFT code, started from r²SCAN+rVV10's, with searches for lower electronic states (81 atoms): 51 s on one H200.", "r²SCAN+rVV10 relaxation of the solid metal in our DFT code (2 atoms): 21 s on 8 vCPUs (AMD EPYC 9755)."]}